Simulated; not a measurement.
{"formula": "Ca6Ge2ON", "space_group": "Fm-3m", "property": "Bader charges", "method": {"name": "r²SCAN, with Bader's analysis of the density", "program": "our DFT code", "known_error": "In our tests on over 100 crystals, our DFT code's and VASP's mean charges of an element differed by 0.01 e in the median, and by about 0.3 e at most, in perchlorates, where our DFT code's match a calculation with all the electrons."}, "notes": ["A Bader charge is not an oxidation state: in a salt it's usually smaller, and in an alloy it also counts how the atoms share the space.", "Our own script averages the atoms' charges, and gives any maximum of the density on a bond between two like atoms of a non-metal or metalloid to those atoms.", "Electrons between the atoms, as in an electride, count as an atom's unless the density has a maximum there."], "values": {"mean_charges_e": {"Ca": 1.37, "Ge": -2.3, "O": -1.56, "N": -2.03}, "mean_basin_volumes_Å3": {"Ca": 14.3, "Ge": 46.9, "O": 15.9, "N": 18.2}}, "structure": {"cell": {"a": 9.49}, "sites": [["Ca", "24e", 0.2519, 0, 0], ["Ge", "8c", 0.25, 0.25, 0.25], ["O", "4a", 0, 0, 0], ["N", "4b", 0.5, 0.5, 0.5]], "relaxed_in": "r²SCAN", "starting_structure": "a calculated one from the Alexandria database"}, "ground_state": {"method": "r²SCAN", "program": "our DFT code", "energy_above_hull_meV_per_atom": 0, "magnetic_order": "none"}, "run_times": {"this_property": ["Our DFT code, r²SCAN single point with Bader charges (10 atoms, 432 k-points): 12 s on 4 vCPUs (AMD EPYC)."]}}